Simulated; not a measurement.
{"series": "GaN with n Ca on cation sites and n Ti on cation sites, in a cell of 48 formula units, stress-free", "what_changes": "the number n", "about": "These values are gathered from the members' own records, and the series may have further members that aren't given here. A pair of members is compared in the methods that have both. The methods disagree on it if two put it in opposite orders, each by more than any stated margin, and it's otherwise too close to tell if one is within that margin. Signs are counted likewise. A percentage is null where the mean size is within the margin. Agreement between methods doesn't show that they're right.", "quantities": [{"quantity": "the rock salt phase's energy over the wurtzite phase's, in meV per formula unit", "methods_and_checks": ["DFT, from structures that the learned potential PET-MAD proposed. Each semilocal functional has its own relaxations, and any other method is a single point on those of r²SCAN+rVV10. Rock salt's cations are always quasi-random. The nearest checks against measurements follow, for r²SCAN+rVV10. The dopant's share past which rock salt is lower than wurtzite, against where it first appears in films: 33% off on 4 values (mark 25%). This missed our marks. It's 49% against 35 to 40% in AlScN, 37% against 58% in ZnMgO, and 19% against 30% in AlCrN."], "members": [{"member": "n = 0 (Ga48N48)", "r²SCAN+rVV10": 891.3, "r²SCAN": 947.1, "PBEsol": 860.5, "LDA": 880.6, "HSE06": 955.1, "RPA@r²SCAN": 882.7}, {"member": "n = 2 (Ga44Ca2Ti2N48)", "r²SCAN+rVV10": 754.2, "r²SCAN": 809.7, "PBEsol": 721.3, "LDA": 732.9, "HSE06": 822.6}, {"member": "n = 4 (Ga40Ca4Ti4N48)", "r²SCAN+rVV10": 613.2, "r²SCAN": 667.7, "PBEsol": 579.0, "LDA": 583.2, "HSE06": 682.9}, {"member": "n = 6 (Ga36Ca6Ti6N48)", "note": "Its own record lists a doubt. In r²SCAN, the rock salt phase distorted past our own limit of 0.40 Å rms.", "r²SCAN+rVV10": 504.9, "PBEsol": 470.8, "LDA": 473.4, "HSE06": 562.0}, {"member": "n = 8 (Ga32Ca8Ti8N48)", "note": "No value, as the rock salt phase distorted past our own limit of 0.40 Å rms."}, {"member": "n = 12 (Ga24Ca12Ti12N48)", "r²SCAN+rVV10": 240.4, "r²SCAN": 283.4, "PBEsol": 219.7, "LDA": 200.8, "HSE06": 304.3}], "agreement": {"margin": 2.0, "all methods": {"on_each_member's_sign": {"agree": 5, "disagree": 0}, "on_each_pair's_order": {"agree": 10, "disagree": 0}}, "PBEsol against r²SCAN+rVV10": {"on_each_member's_sign": {"agree": 5, "disagree": 0}, "on_each_pair's_order": {"agree": 10, "disagree": 0}, "mean_difference": -30.5, "mean_absolute_difference_as_percent_of_the_mean_size": 5.1, "mean_absolute_difference_in_changes_between_members_as_percent_of_their_mean_size": 2.0}, "LDA against r²SCAN+rVV10": {"on_each_member's_sign": {"agree": 5, "disagree": 0}, "on_each_pair's_order": {"agree": 10, "disagree": 0}, "mean_difference": -26.6, "mean_absolute_difference_as_percent_of_the_mean_size": 4.4, "mean_absolute_difference_in_changes_between_members_as_percent_of_their_mean_size": 4.4}, "HSE06 against r²SCAN+rVV10": {"on_each_member's_sign": {"agree": 5, "disagree": 0}, "on_each_pair's_order": {"agree": 10, "disagree": 0}, "mean_difference": 64.6, "mean_absolute_difference_as_percent_of_the_mean_size": 10.7, "mean_absolute_difference_in_changes_between_members_as_percent_of_their_mean_size": 1.9}, "r²SCAN against r²SCAN+rVV10": {"on_each_member's_sign": {"agree": 4, "disagree": 0}, "on_each_pair's_order": {"agree": 6, "disagree": 0}, "mean_difference": 52.2, "mean_absolute_difference_as_percent_of_the_mean_size": 8.4, "mean_absolute_difference_in_changes_between_members_as_percent_of_their_mean_size": 1.9}}}, {"quantity": "the wurtzite phase's gap, in eV", "methods_and_checks": ["DFT, from structures that the learned potential PET-MAD proposed. Each semilocal functional has its own relaxations, and any other method is a single point on those of r²SCAN+rVV10. The gap counts a defect's level. The nearest checks against measurements follow. The HSE06 gap, against AlScN, AlBN, AlYN and ZnMgO films: 12% off on 13 values (mark 10%); the changes are 39% off; 7 of 8 go the right way. This missed our marks."], "members": [{"member": "n = 0 (Ga48N48)", "r²SCAN+rVV10": 2.37, "r²SCAN": 2.36, "PBEsol": 1.89, "LDA": 2.13, "HSE06": 3.26, "G₀W₀@r²SCAN": 3.6}, {"member": "n = 2 (Ga44Ca2Ti2N48)", "r²SCAN+rVV10": 2.34, "r²SCAN": 2.34, "PBEsol": 1.87, "LDA": 2.1, "HSE06": 3.26}, {"member": "n = 4 (Ga40Ca4Ti4N48)", "r²SCAN+rVV10": 2.04, "r²SCAN": 2.04, "PBEsol": 1.72, "LDA": 1.72, "HSE06": 2.98}, {"member": "n = 6 (Ga36Ca6Ti6N48)", "r²SCAN+rVV10": 1.64, "r²SCAN": 1.64, "PBEsol": 1.4, "LDA": 1.37, "HSE06": 2.53}, {"member": "n = 8 (Ga32Ca8Ti8N48)", "r²SCAN+rVV10": 1.74, "r²SCAN": 1.74, "PBEsol": 1.47, "LDA": 1.43, "HSE06": 2.61}, {"member": "n = 12 (Ga24Ca12Ti12N48)", "r²SCAN+rVV10": 1.81, "r²SCAN": 1.82, "PBEsol": 1.55, "LDA": 1.52, "HSE06": 2.66}], "agreement": {"margin": 0.03, "all methods": {"on_each_member's_sign": {"agree": 6, "disagree": 0}, "on_each_pair's_order": {"agree": 14, "disagree": 0, "too_close_to_tell": 1}}, "r²SCAN against r²SCAN+rVV10": {"on_each_member's_sign": {"agree": 6, "disagree": 0}, "on_each_pair's_order": {"agree": 14, "disagree": 0, "too_close_to_tell": 1}, "mean_difference": 0.0, "mean_absolute_difference_as_percent_of_the_mean_size": 0.2, "mean_absolute_difference_in_changes_between_members_as_percent_of_their_mean_size": 1.8}, "PBEsol against r²SCAN+rVV10": {"on_each_member's_sign": {"agree": 6, "disagree": 0}, "on_each_pair's_order": {"agree": 14, "disagree": 0, "too_close_to_tell": 1}, "mean_difference": -0.34, "mean_absolute_difference_as_percent_of_the_mean_size": 17.1, "mean_absolute_difference_in_changes_between_members_as_percent_of_their_mean_size": 33.1}, "LDA against r²SCAN+rVV10": {"on_each_member's_sign": {"agree": 6, "disagree": 0}, "on_each_pair's_order": {"agree": 14, "disagree": 0, "too_close_to_tell": 1}, "mean_difference": -0.278, "mean_absolute_difference_as_percent_of_the_mean_size": 14.0, "mean_absolute_difference_in_changes_between_members_as_percent_of_their_mean_size": 11.1}, "HSE06 against r²SCAN+rVV10": {"on_each_member's_sign": {"agree": 6, "disagree": 0}, "on_each_pair's_order": {"agree": 14, "disagree": 0, "too_close_to_tell": 1}, "mean_difference": 0.893, "mean_absolute_difference_as_percent_of_the_mean_size": 44.9, "mean_absolute_difference_in_changes_between_members_as_percent_of_their_mean_size": 10.6}}}, {"quantity": "the barrier to uniform reversal by the layered hexagonal structure, in meV per formula unit", "methods_and_checks": ["DFT, from structures that the learned potential PET-MAD proposed. Each semilocal functional has its own relaxations, and any other method is a single point on those of r²SCAN+rVV10. A barrier is its top over the starting state, so it leaves out the larger climb from any lower structure on the way. Barriers have no measured values. The nearest checks against measurements follow, for r²SCAN+rVV10. The steepest slope of a uniform reversal's energy against its polarisation, in stress-free cells, against alloy films' coercive fields: 4.0 times as large on 9 values (mark 50%). This missed our marks. In clamped AlScN it's 6 times. Films switch by nuclei and moving walls. That slope's relative changes, against those of coercive fields: the changes are 39% off; 12 of 14 go the right way. This met our marks."], "members": [{"member": "n = 0 (Ga48N48)", "r²SCAN+rVV10": 490.2, "r²SCAN": 495.4, "PBEsol": 468.1, "LDA": 487.0, "HSE06": 489.7, "RPA@r²SCAN": 488.3}, {"member": "n = 2 (Ga44Ca2Ti2N48)", "r²SCAN+rVV10": 421.4, "r²SCAN": 428.8, "PBEsol": 398.3, "LDA": 411.7, "HSE06": 426.2}, {"member": "n = 4 (Ga40Ca4Ti4N48)", "r²SCAN+rVV10": 350.2, "r²SCAN": 359.5, "PBEsol": 325.6, "LDA": 333.7, "HSE06": 359.2}, {"member": "n = 6 (Ga36Ca6Ti6N48)", "r²SCAN+rVV10": 299.9, "r²SCAN": 310.0, "PBEsol": 277.2, "LDA": 281.2, "HSE06": 311.1}, {"member": "n = 8 (Ga32Ca8Ti8N48)", "r²SCAN+rVV10": 270.3, "r²SCAN": 281.5, "PBEsol": 246.2, "LDA": 246.2, "HSE06": 284.6}, {"member": "n = 12 (Ga24Ca12Ti12N48)", "note": "No value, as the reversed state had 1 of its 24 columns turn back."}], "agreement": {"margin": 2.0, "all methods": {"on_each_member's_sign": {"agree": 5, "disagree": 0}, "on_each_pair's_order": {"agree": 10, "disagree": 0}}, "r²SCAN against r²SCAN+rVV10": {"on_each_member's_sign": {"agree": 5, "disagree": 0}, "on_each_pair's_order": {"agree": 10, "disagree": 0}, "mean_difference": 8.64, "mean_absolute_difference_as_percent_of_the_mean_size": 2.4, "mean_absolute_difference_in_changes_between_members_as_percent_of_their_mean_size": 2.6}, "PBEsol against r²SCAN+rVV10": {"on_each_member's_sign": {"agree": 5, "disagree": 0}, "on_each_pair's_order": {"agree": 10, "disagree": 0}, "mean_difference": -23.3, "mean_absolute_difference_as_percent_of_the_mean_size": 6.4, "mean_absolute_difference_in_changes_between_members_as_percent_of_their_mean_size": 1.1}, "LDA against r²SCAN+rVV10": {"on_each_member's_sign": {"agree": 5, "disagree": 0}, "on_each_pair's_order": {"agree": 10, "disagree": 0}, "mean_difference": -14.4, "mean_absolute_difference_as_percent_of_the_mean_size": 3.9, "mean_absolute_difference_in_changes_between_members_as_percent_of_their_mean_size": 9.1}, "HSE06 against r²SCAN+rVV10": {"on_each_member's_sign": {"agree": 5, "disagree": 0}, "on_each_pair's_order": {"agree": 10, "disagree": 0}, "mean_difference": 7.76, "mean_absolute_difference_as_percent_of_the_mean_size": 2.2, "mean_absolute_difference_in_changes_between_members_as_percent_of_their_mean_size": 6.4}}}, {"quantity": "the barrier on the lowest free path found, in meV per formula unit", "methods_and_checks": ["DFT, from structures that the learned potential PET-MAD proposed. Each semilocal functional has its own relaxations, and any other method is a single point on those of r²SCAN+rVV10. A barrier is its top over the starting state, so it leaves out the larger climb from any lower structure on the way. On a free path the rows of atoms needn't reverse in step, so its barrier depends on the cell's size. The main method is r²SCAN+rVV10. The other methods have only the saddle that is highest in the main one. Barriers have no measured values. The nearest checks against measurements follow, for r²SCAN+rVV10. The steepest slope of a uniform reversal's energy against its polarisation, in stress-free cells, against alloy films' coercive fields: 4.0 times as large on 9 values (mark 50%). This missed our marks. In clamped AlScN it's 6 times. Films switch by nuclei and moving walls. That slope's relative changes, against those of coercive fields: the changes are 39% off; 12 of 14 go the right way. This met our marks."], "members": [{"member": "n = 0 (Ga48N48)", "r²SCAN+rVV10": 126.2, "r²SCAN": 120.0, "PBEsol": 118.5, "LDA": 126.6, "HSE06": 116.4}, {"member": "n = 2 (Ga44Ca2Ti2N48)", "r²SCAN+rVV10": 108.1, "r²SCAN": 101.9, "PBEsol": 100.7, "LDA": 107.8, "HSE06": 98.3}, {"member": "n = 4 (Ga40Ca4Ti4N48)", "r²SCAN+rVV10": 92.1, "r²SCAN": 86.9, "PBEsol": 85.0, "LDA": 90.9, "HSE06": 83.6}, {"member": "n = 6 (Ga36Ca6Ti6N48)", "r²SCAN+rVV10": 79.2, "r²SCAN": 75.4, "PBEsol": 74.0, "LDA": 78.1, "HSE06": 73.8}, {"member": "n = 8 (Ga32Ca8Ti8N48)", "r²SCAN+rVV10": 71.4, "r²SCAN": 68.8, "PBEsol": 65.6, "LDA": 69.7, "HSE06": 67.2}, {"member": "n = 12 (Ga24Ca12Ti12N48)", "note": "No value, for a reason that its own record gives."}], "agreement": {"margin": 2.0, "all methods": {"on_each_member's_sign": {"agree": 5, "disagree": 0}, "on_each_pair's_order": {"agree": 10, "disagree": 0}}, "r²SCAN against r²SCAN+rVV10": {"on_each_member's_sign": {"agree": 5, "disagree": 0}, "on_each_pair's_order": {"agree": 10, "disagree": 0}, "mean_difference": -4.8, "mean_absolute_difference_as_percent_of_the_mean_size": 5.0, "mean_absolute_difference_in_changes_between_members_as_percent_of_their_mean_size": 6.9}, "PBEsol against r²SCAN+rVV10": {"on_each_member's_sign": {"agree": 5, "disagree": 0}, "on_each_pair's_order": {"agree": 10, "disagree": 0}, "mean_difference": -6.64, "mean_absolute_difference_as_percent_of_the_mean_size": 7.0, "mean_absolute_difference_in_changes_between_members_as_percent_of_their_mean_size": 4.8}, "LDA against r²SCAN+rVV10": {"on_each_member's_sign": {"agree": 5, "disagree": 0}, "on_each_pair's_order": {"agree": 10, "disagree": 0}, "mean_difference": -0.78, "mean_absolute_difference_as_percent_of_the_mean_size": 1.0, "mean_absolute_difference_in_changes_between_members_as_percent_of_their_mean_size": 3.7}, "HSE06 against r²SCAN+rVV10": {"on_each_member's_sign": {"agree": 5, "disagree": 0}, "on_each_pair's_order": {"agree": 10, "disagree": 0}, "mean_difference": -7.54, "mean_absolute_difference_as_percent_of_the_mean_size": 7.9, "mean_absolute_difference_in_changes_between_members_as_percent_of_their_mean_size": 11.3}}}, {"quantity": "the polarisation that reverses by the layered hexagonal structure, in μC/cm²", "methods_and_checks": ["DFT, from structures that the learned potential PET-MAD proposed. Each semilocal functional has its own relaxations, and any other method is a single point on those of r²SCAN+rVV10. The nearest checks against measurements follow, for r²SCAN+rVV10. The polarisation, against the remanent one of AlScN, AlBN, AlYN, AlGdN, GaScN and ZnMgO films: 7% off on 15 values (mark 10%); the changes are 37% off; 6 of 6 go the right way. This met our marks."], "members": [{"member": "n = 0 (Ga48N48)", "r²SCAN+rVV10": 134.2, "r²SCAN": 133.5, "PBEsol": 133.7, "LDA": 136.6}, {"member": "n = 2 (Ga44Ca2Ti2N48)", "r²SCAN+rVV10": 131.3, "r²SCAN": 130.7, "PBEsol": 131.0, "LDA": 133.7}, {"member": "n = 4 (Ga40Ca4Ti4N48)", "r²SCAN+rVV10": 127.7, "r²SCAN": 127.3, "PBEsol": 127.5, "LDA": 129.9}, {"member": "n = 6 (Ga36Ca6Ti6N48)", "r²SCAN+rVV10": 124.2, "r²SCAN": 123.8, "PBEsol": 124.1, "LDA": 126.4}, {"member": "n = 8 (Ga32Ca8Ti8N48)", "r²SCAN+rVV10": 120.6, "r²SCAN": 120.2, "PBEsol": 120.5, "LDA": 122.6}, {"member": "n = 12 (Ga24Ca12Ti12N48)", "note": "No value, as the reversed state had 1 of its 24 columns turn back."}], "agreement": {"margin": 0.3, "all methods": {"on_each_member's_sign": {"agree": 5, "disagree": 0}, "on_each_pair's_order": {"agree": 10, "disagree": 0}}, "r²SCAN against r²SCAN+rVV10": {"on_each_member's_sign": {"agree": 5, "disagree": 0}, "on_each_pair's_order": {"agree": 10, "disagree": 0}, "mean_difference": -0.5, "mean_absolute_difference_as_percent_of_the_mean_size": 0.4, "mean_absolute_difference_in_changes_between_members_as_percent_of_their_mean_size": 2.3}, "PBEsol against r²SCAN+rVV10": {"on_each_member's_sign": {"agree": 5, "disagree": 0}, "on_each_pair's_order": {"agree": 10, "disagree": 0}, "mean_difference": -0.24, "mean_absolute_difference_as_percent_of_the_mean_size": 0.2, "mean_absolute_difference_in_changes_between_members_as_percent_of_their_mean_size": 2.9}, "LDA against r²SCAN+rVV10": {"on_each_member's_sign": {"agree": 5, "disagree": 0}, "on_each_pair's_order": {"agree": 10, "disagree": 0}, "mean_difference": 2.24, "mean_absolute_difference_as_percent_of_the_mean_size": 1.8, "mean_absolute_difference_in_changes_between_members_as_percent_of_their_mean_size": 2.9}}}]}